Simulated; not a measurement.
{"formula": "KAg5S3", "space_group": "P-62c", "property": "Bader charges", "method": {"name": "r²SCAN, with Bader's analysis of the density", "program": "our DFT code", "known_error": "In our tests on over 100 crystals, our DFT code's and VASP's mean charges of an element differed by 0.01 e in the median, and by about 0.3 e at most, in perchlorates, where our DFT code's match a calculation with all the electrons."}, "notes": ["A Bader charge is not an oxidation state: in a salt it's usually smaller, and in an alloy it also counts how the atoms share the space.", "Our own script averages the atoms' charges, and gives any maximum of the density on a bond between two like atoms of a non-metal or metalloid to those atoms.", "The remaining notes are on the crystal's structure and ground state.", "r²SCAN puts Cu's and Ag's filled d levels too high, so such a compound's gap is typically 0.6 to 1.1 eV too narrow, and can close."], "structure": {"cell": {"a": 13.358, "c": 7.929}, "sites": [["K", "2a", 0, 0, 0], ["K", "4f", "1/3", "2/3", 0.0006], ["Ag", "6g", 0.475, 0, 0], ["Ag", "6h", 0.3085, 0.0036, 0.25], ["Ag", "6h", 0.3574, 0.3579, 0.25], ["Ag", "12i", 0.1541, 0.8208, 0.0004], ["S", "6h", 0.0895, 0.8728, 0.25], ["S", "6h", 0.1167, 0.5397, 0.25], ["S", "6h", 0.449, 0.2239, 0.25]], "relaxed_in": "r²SCAN", "starting_structure": "a measured one from the Crystallography Open Database"}, "values": {"mean_charges_e": {"K": 0.83, "Ag": 0.31, "S": -0.79}, "mean_basin_volumes_Å3": {"K": 20.6, "Ag": 20.9, "S": 26.3}}, "ground_state": {"method": "r²SCAN", "program": "our DFT code", "energy_above_hull_meV_per_atom": 0, "magnetic_order": "none"}, "run_times": {"this_property": ["Our DFT code, r²SCAN single point with Bader charges (54 atoms, 45 k-points): 2.6 min on 16 vCPUs (Intel Xeon)."]}}